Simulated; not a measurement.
{"formula": "HfAgGe", "space_group": "I4/mmm", "property": "relaxed structure and formation energy", "method": {"name": "r²SCAN", "program": "dft", "known_error": "On alloys and other crystals with few anions or none in our tests, it missed measured formation enthalpies by 0.05 eV per atom and volumes by 1.5% on average. Its competing phases and elements may have used any of our builds. Put on one zero, their energies agreed within 0.13 meV per atom in nine of ten, but about one magnetic run in fifty ended in another state."}, "notes": ["A learned potential took the relaxation's first steps, and DFT finished it. No distortion of lower symmetry was looked for, except any that an order of spins or orbitals brings, so the crystal may be unstable against one.", "The values with spin–orbit coupling rest on a further run, with no atom moved. All the others leave it out.", "The hull is built from a list of measured and predicted phases of these elements, in the same method. Most of those were relaxed by a learned potential and then loosely by DFT, which in a few left the potential's cell as it was.", "In our tests the cohesive energies of 22 transition metals missed by 0.4 eV per atom on average, and a compound carries its elements' errors in proportion.", "The states at the Fermi level are averaged over about 0.1 eV.", "The formation energy is relative to hcp Hf, fcc Ag and diamond Ge.", "Our list of phases has no other structure of this formula, so none was compared."], "values": {"formation_energy_eV_per_atom": -0.398, "energy_above_hull_meV_per_atom": 64, "cohesive_energy_eV_per_atom": 4.77, "band_gap_eV": 0.0, "states_at_fermi_level_per_eV_per_atom": 0.23, "unenhanced_sommerfeld_coefficient_mJ_per_K2_per_mol_of_atoms": 0.55, "density_g_per_cm3": 11.0, "volume_Å3_per_atom": 18.06, "magnetic_order": "none", "formation_energy_with_spin_orbit_eV_per_atom": -0.397, "band_gap_with_spin_orbit_eV": 0.0, "states_at_fermi_level_with_spin_orbit_per_eV_per_atom": 0.24, "dimensions_of_bonding": 3, "is_polar": false, "nearest_neighbours_Å": {"Hf–Ge": 2.69, "Ag–Ag": 2.74}, "neighbours": {"Hf": "5 Ge (1 at 2.69 and 4 at 2.78 Å), 4 Ag at 3.17 Å and 4 Hf at 3.52 Å", "Ag": "4 Ag at 2.74 Å, 4 Ge at 2.81 Å and 4 Hf at 3.17 Å [cuboctahedron]", "Ge": "5 Hf (1 at 2.69 and 4 at 2.78 Å) and 4 Ag at 2.81 Å"}, "shortest_distances_of_other_pairs_Å": {"Ge–Ge": 3.87}, "lowest_mixture_of_other_formulas": [{"formula": "Hf5Ge4", "space_group": "Pnma", "share_of_atoms": 0.5, "formation_energy_eV_per_atom": -0.763, "structure_is_from": "the Materials Project"}, {"formula": "Ag", "share_of_atoms": 0.333}, {"formula": "HfGe2", "space_group": "Cmcm", "share_of_atoms": 0.167, "formation_energy_eV_per_atom": -0.479, "structure_is_from": "the Materials Project"}], "energy_above_that_mixture_meV_per_atom": 64}, "structure": {"cell": {"a": 3.869, "c": 14.478}, "sites": [["Hf", "4e", 0, 0, 0.1735], ["Ag", "4c", 0, 0.5, 0], ["Ge", "4e", 0, 0, 0.3595]], "relaxed_in": "r²SCAN", "before_relaxation": {"source": "a guess, made by putting other elements into another crystal's structure, and relaxing or resizing it with learned potentials", "space_group": "I4/mmm", "cell": {"a": 3.854, "c": 14.481}, "sites": [["Hf", "4e", 0, 0, 0.1729], ["Ag", "4c", 0, 0.5, 0], ["Ge", "4e", 0, 0, 0.359]]}}, "notes_on_the_results": {"notes": ["The relaxed crystal is itself among the listed phases, one built by analogy with a form of HfCuGe.", "No lower state came from starting with parallel spins.", "Its electrons could fill whole bands, but these overlap the next by at least 1.74 eV."]}, "run_times": {"relaxation_and_ground_state": ["The learned potential PET-MAD, first guess at the structure, which DFT may not use (6 atoms): 10 s on 4 vCPUs (AMD EPYC).", "r²SCAN single point, 5 runs (6 atoms): from 11 s (400 k-points, light settings) to 20 s (400 k-points, spin-polarised, light settings) on 4 vCPUs (Intel Xeon), summing to 79 s.", "r²SCAN relaxation (6 atoms, 400 k-points, 5 steps): 16 s on 4 vCPUs (Intel Xeon).", "r²SCAN single point with band energies (6 atoms, 400 k-points, bands at 184 k-points): 19 s on 4 vCPUs (Intel Xeon).", "r²SCAN single point with density of states (6 atoms, 243 k-points, 1,944-point k-mesh for the density of states): 22 s on 4 vCPUs (Intel Xeon).", "r²SCAN+SOC single point with density of states (6 atoms, 243 k-points, 1,944-point k-mesh for the density of states): 19 s on 16 vCPUs (AMD EPYC).", "Together these used 15 vCPU-minutes."]}}